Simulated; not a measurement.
{"formula": "Y3ScC2S2", "space_group": "P3m1", "property": "band gap under pressure", "method": {"name": "r²SCAN, from cells of slightly less and more volume with the shape and atoms relaxed, at 0 K", "program": "dft", "known_error": "In our tests of r²SCAN on nine mostly stiff crystals without moments, the gap's dE/d ln V was on average 1.0 eV from the measured one and its dE/dP 7 meV per GPa, though a soft crystal's error per GPa can be many times that."}, "caution": "The crystal's structure or ground state is in some doubt; see the notes after the results.", "values": {"gap_slope_with_pressure_meV_per_GPa": -21.1, "gap_slope_with_log_volume_eV": 2.43, "least_direct_gap_slope_with_log_volume_eV": 2.31, "hydrostatic_bulk_modulus_GPa": 115}, "structure": {"cell": {"a": 3.648, "c": 12.659}, "sites": [["Y", "1a", 0, 0, 0], ["Y", "1a", 0, 0, 0.2998], ["Y", "1b", "1/3", "2/3", 0.5133], ["Sc", "1b", "1/3", "2/3", 0.7992], ["C", "1c", "2/3", "1/3", 0.4068], ["C", "1c", "2/3", "1/3", 0.8945], ["S", "1a", 0, 0, 0.6643], ["S", "1b", "1/3", "2/3", 0.1502]], "relaxed_in": "r²SCAN", "starting_structure": "a calculated one from the Open Quantum Materials Database"}, "ground_state": {"method": "r²SCAN", "program": "dft", "energy_above_hull_meV_per_atom": 49, "band_gap_eV": 0.26, "magnetic_order": "none"}, "notes_on_the_results": {"notes": ["With 1% less and more volume (steps of 0.01 in ln V), and the shape and atoms relaxed, the pressure changes by +1.18 and −1.13 GPa, which is a bulk modulus of 115 GPa. Each 1% of volume changes a by 0.34% and c by 0.31%.", "The r²SCAN gap changes by −25 meV when squeezed and by +24 meV when stretched, so dE/d ln V is 2.43 eV and dE/dP is −21.1 meV per GPa.", "The least direct gap changes by −23 meV when squeezed and by +23 meV when stretched, so its dE/d ln V is 2.31 eV and its dE/dP is −20.0 meV per GPa.", "The remaining notes are on the crystal's structure and ground state.", "In r²SCAN, a gap as narrow as this crystal's is often half the real one, or less."]}, "run_times": {"this_property": ["r²SCAN relaxation in a fixed cell, 5 runs (8 atoms, 300 k-points): from 6 s (1 step) to 11 s (4 steps) on 16 vCPUs (AMD EPYC), summing to 44 s.", "r²SCAN single point with band energies, 3 runs (8 atoms, 225 k-points, bands at 115 k-points): 15 to 18 s each on 4 vCPUs (AMD EPYC), summing to 50 s.", "Together these used 15 vCPU-minutes."]}}